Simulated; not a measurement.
{"material": "amorphous Ge₄₈S₃₇Se₁₅", "nominal_atomic_percent": {"Ge": 48.0, "S": 37.0, "Se": 15.0}, "how_its_cells_were_made": "A learned potential (a NEP) cooled 6 melts of about 100 atoms (starting temperature 1200 K) at 0.7 K/ps, under 0.3 GPa, and another, PET-MAD, annealed them. VASP, in r²SCAN+rVV10 without spin, then relaxed each glass's atoms and volume at 0 K. The melts were cooled under a load, which was chosen to bring six trial glasses near their measured densities. So fast a quench leaves more disorder than a real glass has, and the composition may really crystallise or unmix.", "cell": "Number 6 of 6. One cell's values scatter about the glass's.", "atoms_in_the_cell": {"Ge": 48, "S": 37, "Se": 15}, "structure": {"method": "A learned potential's quench, last relaxed in r²SCAN+rVV10 by our DFT code.", "cubic_cell_side_angstrom": 13.53, "positions_angstrom": {"Ge": [[8.51, 0.5, 11.07], [8.42, 11.58, 11.31], [10.85, 2.51, 7.87], [4.29, 10.66, 3.82], [5.59, 3.38, 4.76], [0.99, 1.1, 2.72], [1.67, 5.19, 5.96], [7.37, 7.16, 1.47], [10.69, 10.56, 11.6], [6.91, 12.98, 4.15], [10.87, 2.94, 2.04], [7.75, 13.43, 0.9], [0.75, 1.86, 6.43], [3.41, 1.63, 0.1], [9.76, 0.63, 2.11], [10.69, 4.17, 13.31], [10.98, 9.9, 1.67], [6.11, 10.97, 10.56], [1.0, 8.65, 7.81], [4.2, 8.15, 6.64], [5.46, 11.68, 8.17], [0.35, 12.45, 8.06], [6.57, 7.54, 9.01], [10.07, 6.22, 8.68], [3.02, 5.72, 9.32], [7.37, 0.9, 8.95], [13.09, 4.01, 8.7], [11.73, 4.84, 3.67], [11.31, 12.38, 1.43], [11.8, 12.57, 12.57], [4.23, 8.54, 12.49], [8.85, 5.71, 12.31], [0.33, 10.49, 10.71], [11.18, 8.46, 13.05], [4.96, 0.53, 11.98], [8.8, 9.19, 6.72], [10.85, 1.01, 11.36], [13.4, 7.47, 9.9], [0.53, 6.98, 2.79], [8.3, 4.9, 5.11], [4.29, 8.29, 2.66], [1.18, 11.34, 5.1], [9.75, 7.84, 4.07], [3.88, 4.98, 1.15], [1.0, 11.01, 2.51], [8.1, 1.93, 6.75], [4.75, 6.07, 12.54], [0.53, 3.84, 0.38]], "S": [[5.93, 13.29, 2.17], [13.33, 5.61, 7.04], [10.39, 4.54, 5.54], [8.25, 11.44, 0.09], [7.09, 1.34, 12.75], [11.52, 3.12, 11.48], [12.11, 1.68, 6.02], [8.84, 8.33, 8.9], [7.74, 12.34, 8.09], [10.42, 6.41, 2.52], [0.66, 8.56, 11.77], [7.56, 3.67, 3.43], [5.71, 8.85, 0.87], [12.94, 12.84, 2.98], [9.1, 9.65, 2.95], [3.13, 7.93, 8.99], [12.59, 5.46, 0.02], [2.35, 13.53, 1.12], [11.4, 6.7, 10.57], [6.83, 5.32, 13.42], [1.8, 10.67, 9.02], [1.81, 4.63, 2.03], [6.18, 8.73, 11.06], [3.18, 10.26, 5.9], [1.97, 6.99, 4.72], [8.86, 7.87, 12.96], [6.4, 10.93, 4.77], [4.6, 4.85, 10.64], [5.97, 9.38, 7.58], [1.24, 2.45, 8.49], [1.59, 3.25, 4.85], [0.97, 5.36, 10.28], [11.89, 10.4, 9.65], [4.94, 6.06, 2.83], [7.03, 4.1, 6.81], [12.9, 2.04, 1.14], [13.0, 10.99, 6.45]], "Se": [[9.24, 13.35, 4.31], [5.05, 1.13, 9.68], [12.79, 9.41, 3.28], [8.37, 5.02, 10.14], [4.85, 2.83, 1.57], [2.02, 3.01, 12.27], [11.01, 8.17, 5.99], [7.59, 7.21, 5.03], [4.73, 11.78, 12.43], [5.88, 0.97, 5.72], [2.13, 13.42, 6.26], [11.26, 0.43, 9.1], [3.63, 4.75, 7.28], [0.61, 12.31, 12.16], [2.25, 8.26, 1.42]]}}, "density": {"method": "The volume that VASP's r²SCAN+rVV10 gave after the learned potential's quench.", "known_error": "It was about 4% under the measured density in 32 chalcogenide glasses and films.", "g_per_cm3": 3.93}, "thermal_conductivity": {"method": "Calculated by the harmonic theory of Allen and Feldman, in r²SCAN+rVV10 without spin, by our plane-wave PAW DFT code. That relaxed the cell's atoms again at its volume, to 0.003 eV/Å, and found its force constants by perturbation theory, at 300 eV and Γ. They were interpolated to 4×4×4 wavevectors, with the long-ranged forces of the Born charges. A mode's diffusivity sums its couplings to the others by the heat flux, and we gave that sum's delta function a Gaussian's standard deviation of 0.52 meV, which is four spacings of the lower half of the modes. The modes have Bose–Einstein statistics, and the structure is frozen at every temperature. Anharmonicity, the long free paths of sound waves, any electrons' heat and a film's interfaces are left out.", "known_error": "It usually reads low, and it failed its check on changes. For about 35 chalcogenide glasses and films at room temperature, it gave a median of about 0.75 of the measured value, and 0.6 to 1.15 for eight in ten. Most bulk selenides read about 0.7, as did Ge₂Sb₂Te₅, the best-measured film, while one laboratory's films and two Te-rich glasses mostly read high. It followed the changes among bulk Ge–Ga–Se glasses, but among like tellurides it did worse than assuming none. Other temperatures are unchecked, and many such glasses soften or crystallise below 600 K.", "at_300_k_w_per_m_k": 0.224, "along_x_y_and_z_at_300_k_w_per_m_k": [0.219, 0.244, 0.21], "by_temperature_w_per_m_k": {"100 K": 0.187, "150 K": 0.207, "200 K": 0.216, "250 K": 0.221, "300 K": 0.224, "400 K": 0.227, "500 K": 0.229, "600 K": 0.23}}, "dielectric_response": {"method": "Perturbation theory in r²SCAN+rVV10 by our DFT code, on one shifted k-point, with the ions' part from the harmonic modes at Γ. One soft mode can dominate that part in a cell.", "known_error": "These weren't checked against measurements, and defect levels in a quenched cell's gap can inflate them. In 99 chalcogenide cells the electronic constant was a median 6% above that of a method in VASP, and the static one 9%.", "electronic_dielectric_constant": 8.92, "static_dielectric_constant": 15.7, "mean_born_charges_e": {"Ge": 2.09, "S": -2.0, "Se": -1.74}}, "run_times": ["r²SCAN+rVV10 relaxation, perturbation theory with a field and Allen–Feldman sums in our DFT code (100 atoms): 750 s on 16 vCPUs (AMD EPYC)."]}